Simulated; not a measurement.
{"formula": "ScAuAl2", "space_group": "Cmcm", "property": "Bader charges", "method": {"name": "r²SCAN, with Bader's analysis of the density", "program": "our DFT code", "known_error": "In our tests on over 100 crystals, our DFT code's and VASP's mean charges of an element differed by 0.01 e in the median, and by about 0.3 e at most, in perchlorates, where our DFT code's match a calculation with all the electrons."}, "notes": ["A Bader charge is not an oxidation state: in a salt it's usually smaller, and in an alloy it also counts how the atoms share the space.", "Our own script averages the atoms' charges, and gives any maximum of the density on a bond between two like atoms of a non-metal or metalloid to those atoms.", "Electrons between the atoms, as in an electride, count as an atom's unless the density has a maximum there.", "The values leave out spin–orbit coupling."], "values": {"mean_charges_e": {"Sc": 1.52, "Au": -3.41, "Al": 0.94}, "mean_basin_volumes_Å3": {"Sc": 12.0, "Au": 34.1, "Al": 12.6}}, "structure": {"cell": {"a": 4.255, "b": 9.955, "c": 6.726}, "sites": [["Sc", "4c", 0, 0.0742, 0.25], ["Au", "4c", 0, 0.7904, 0.25], ["Al", "8f", 0, 0.3709, 0.0502]], "relaxed_in": "r²SCAN", "starting_structure": "a calculated one from the Alexandria database"}, "ground_state": {"method": "r²SCAN", "program": "our DFT code", "energy_above_hull_meV_per_atom": 5, "magnetic_order": "none"}, "run_times": {"this_property": ["Our DFT code, r²SCAN single point with Bader charges (8 atoms, 600 k-points): 27 s on 4 vCPUs (AMD EPYC)."]}}